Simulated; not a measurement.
{"formula": "FeV3O8", "space_group": "P-1", "property": "orbital make-up of the electronic states", "method": {"name": "r²SCAN+U (U = 2.5 eV on Fe and 1 eV on V), with Löwdin's projections of the states", "program": "our DFT code", "known_error": "In our tests on eleven compounds of Cr to Ni, VASP's U, which acts on other orbitals than our DFT code's, gave the d states 1 to 9 points more of the valence edge, in one made the lowest empty state another band's, and moved the d states' centre up by up to 0.4 eV and the anion's p down by up to 0.6 in the five where those were compared, while another choice of orbitals often changes a share by 10 to 60% of itself."}, "notes": ["Our DFT code projects the states on free atoms' orbitals, made orthogonal by Löwdin's method, and our own script averages over energy, so counts and shares are approximate.", "A shell's centre is the mean energy of the middle 80% of its filled states, over all its element's atoms, and its marks are the means around their 10% and 90% points. Its count includes its share of the bonds, so a formally empty shell has one too.", "What a shell has below the lowest energy that is counted, as in the 2s bands of N, O and F, is left out, so its count can be short.", "Energies are from the valence-band top, and states are counted down to −12 eV. A shell may have gaps between its marks, so its centre is a mean and needn't be a level. Weight in a distant band can pull a mark far out, and the centre too.", "The U lowers the filled states of the shell that it acts on and raises the empty ones, so these figures depend on its size.", "The shares of the highest filled and the lowest empty state are means over any states that are degenerate with them. Those within 0.3 eV can differ, since a flatter band nearby can outweigh that state.", "The rest of the states lies in shells that aren't named, such as most elements' outer s, or in no orbital, as between the atoms. Most metals' empty p shells aren't projected on, so their neighbours' counts and shares take in part of that weight.", "The remaining notes are on the crystal's structure and ground state.", "In our tests on oxides, the gap in r²SCAN with a U missed measured ones by 0.5 eV on average, and was about as often too wide as too narrow.", "r²SCAN+U can choose the wrong magnetic order, or give one to a crystal that really has none."], "caution": "The crystal's structure or ground state is in some doubt; see the notes after the results.", "values": {"filled_shells": {"Fe 3d": {"electrons_per_atom": 5.6, "centre_eV": -6.75, "lower_mark_eV": -8.0, "upper_mark_eV": -2.8}, "V 3d": {"electrons_per_atom": 2.9, "centre_eV": -4.11, "lower_mark_eV": -6.2, "upper_mark_eV": -0.3}, "O 2p": {"electrons_per_atom": 4.9, "centre_eV": -4.02, "lower_mark_eV": -6.3, "upper_mark_eV": -2.0}}, "shares_within_0.3_eV_of_the_valence_band_top_percent": {"V 3d": 75, "O 2p": 21, "Fe 3d": 2, "the rest": 2}, "shares_within_0.3_eV_of_the_conduction_band_bottom_percent": {"V 3d": 64, "Fe 3d": 21, "O 2p": 12, "the rest": 2}, "shares_of_the_highest_filled_state_percent": {"V 3d": 74, "O 2p": 22, "Fe 3d": 2, "the rest": 2}, "shares_of_the_lowest_empty_state_percent": {"V 3d": 67, "Fe 3d": 18, "O 2p": 12, "the rest": 2}}, "structure": {"cell": {"a": 6.271, "b": 7.445, "c": 7.462, "alpha": 60.14, "beta": 67.25, "gamma": 84.9}, "sites": [["Fe", "2i", 0.0911, 0.2969, 0.0067], ["V", "2i", 0.0892, 0.7913, 0.4923], ["V", "2i", 0.3069, 0.0603, 0.6674], ["V", "2i", 0.3056, 0.5563, 0.154], ["O", "2i", 0.0077, 0.052, 0.3039], ["O", "2i", 0.0066, 0.5549, 0.7954], ["O", "2i", 0.2175, 0.6868, 0.3252], ["O", "2i", 0.2339, 0.2789, 0.4222], ["O", "2i", 0.2374, 0.1837, 0.8116], ["O", "2i", 0.2441, 0.7926, 0.9093], ["O", "2i", 0.3956, 0.408, 0.9554], ["O", "2i", 0.3948, 0.8999, 0.4539]], "relaxed_in": "r²SCAN+U (U = 2.5 eV on Fe and 1 eV on V)", "starting_structure": "a calculated one from the Alexandria database"}, "ground_state": {"method": "r²SCAN+U", "program": "our DFT code", "energy_above_hull_meV_per_atom": 18, "magnetic_order": "antiferromagnetic"}, "notes_on_the_results": {"notes": ["The remaining notes are on the crystal's structure and ground state.", "The electrons with a U may settle in several states, and this is the lowest that a search found in this cell."]}, "run_times": {"this_property": ["Our DFT code, r²SCAN+U single point with density of states (48 atoms, 48 k-points, 405-point k-mesh for the density of states, spin-polarised): 10 min on 16 vCPUs (AMD EPYC)."]}}